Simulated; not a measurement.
{"formula": "WO3", "space_group": "P4/ncc", "property": "electric field gradients and quadrupole couplings", "method": {"name": "r²SCAN", "program": "dft", "known_error": "In our tests on 74 crystals, 83 quadrupole couplings of various elements lay typically 10% from the measured ones, and within 25% four times in five, though small ones can be far off."}, "notes": ["The gradients are for atoms at rest. Vzz is the tensor's principal value of largest size. A coupling is the size of eQVzz/h, for the isotope's tabulated quadrupole moment Q (Stone, IAEA, INDC(NDS)-0833, 2021). A site's number counts its element's sites in the structure's order.", "Spin–orbit coupling is left out, which can move the gradients at and beside W. In our tests it moved some heavy elements' by next to nothing, and Bi's in Bi₂Se₃ by over half.", "We haven't compared a gradient at W with measurement, so the known error doesn't cover it.", "The remaining notes are on the crystal's structure and ground state.", "The gap in r²SCAN is typically 20 to 30% too narrow, by our tests."], "caution": "The crystal's structure or ground state is in some doubt; see the notes after the results.", "values": {"sites": {"W": {"Vzz_1e21_V_per_m2": 23.4, "asymmetry": 0.0}, "O1": {"Vzz_1e21_V_per_m2": 1.55, "asymmetry": 0.0, "Vzz_axis": "along c (towards a neighbouring W)", "isotope": "17O", "quadrupole_coupling_size_MHz": 0.962, "highest_NQR_line_MHz": 0.289}, "O2": {"Vzz_1e21_V_per_m2": 4.88, "asymmetry": 0.43, "Vzz_axis": "at right angles to c", "isotope": "17O", "quadrupole_coupling_size_MHz": 3.02, "highest_NQR_line_MHz": 0.876}}}, "structure": {"origin_choice": 2, "cell": {"a": 5.221, "c": 7.946}, "sites": [["W", "4c", 0.25, 0.25, 0.2141], ["O", "4c", 0.25, 0.25, 0.4952], ["O", "8f", 0.0442, 0.9558, 0.25]], "relaxed_in": "r²SCAN", "starting_structure": "a calculated one from the Materials Project"}, "ground_state": {"method": "r²SCAN", "program": "dft", "energy_above_hull_meV_per_atom": 5, "magnetic_order": "none"}, "notes_on_the_results": {"notes": ["By Löwdin's projections, O1's p orbital along the axis of Vzz holds 1.57 electrons, and the two across it 1.61 each on average; O2's p orbital along the axis of Vzz holds 1.55 electrons, and the two across it 1.67 each on average. These counts move charge from anions to cations, so they compare only between sites with like neighbours, and to about 0.03 electron. So small an imbalance says little about the gradient.", "The remaining notes are on the crystal's structure and ground state.", "The crystal lies 5 meV per atom above another structure of this formula, a measured one (COD 2106293) in space group P-1."]}, "run_times": {"this_property": ["r²SCAN single point with electric field gradients (16 atoms, 245 k-points): 4 s on 4 vCPUs (AMD EPYC).", "r²SCAN single point (16 atoms, 245 k-points): 6 s on 4 vCPUs (AMD EPYC).", "Together these used 40 vCPU-seconds."]}}